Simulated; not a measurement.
{"formula": "MgHg3S4", "space_group": "P-43m", "property": "point defect", "of": {"defect": "Ce on Hg's site"}, "method": {"name": "r²SCAN+rVV10 supercell at one k-point, searched from several starting structures in PBEsol, corrected for its size, and set against HSE06's band edges", "program": "VASP 6.6.1, with our DFT code for the band edges and the permittivity, and pydefect 0.10.1 for the correction", "known_error": "Levels of a 4f shell weren't checked against measurement, but in r²SCAN Eu's lay 1.1 and 2.9 eV nearer the valence band, in two crystals, than an empirical model of spectra puts them; formation energies were 0.5 eV off for Schottky and Frenkel pairs, nearly all in halides, and a like calculation of neutral oxygen vacancies was 0.8 eV off."}, "notes": ["Charges from +2 to 0 were calculated, in a supercell of 48 atoms whose images lie 10.1 Å apart. There, at one mean-value k-point, away from Γ, VASP relaxed eleven defect structures with PBEsol, and then, with r²SCAN+rVV10, the best at each charge that the defect held. A relaxation stops, often at its first step in the second functional, once it is predicted to gain under 4 meV more in the first or 8 meV in the second, and that gain is counted. One that runs out of steps may have up to 50 meV left. The size correction (after Kumagai and Oba) uses a static permittivity of 16.6.", "The remaining notes are on the crystal's structure and ground state.", "Without spin–orbit coupling, a narrow gap in r²SCAN+rVV10 of a compound of Sb, Te, Hg or Tl can be too wide as well as too narrow."], "caution": "Some of these results are doubtful; see the notes after them.", "values": {"host_band_gap_eV": 1.37, "stable_charges": [2, 1, 0], "further_charges_may_be_stable": true, "transition_levels": [{"charges": "+2/+1", "above_valence_band_eV": 0.27, "below_conduction_band_eV": 1.1}, {"charges": "+1/0", "above_valence_band_eV": null, "below_conduction_band_eV": null}], "formation_energy_with_fermi_level_at_valence_band_top_eV": {"+2": -0.06, "+1": 0.21, "0": null}, "formation_energy_with_fermi_level_in_mid_gap_eV": 0.9, "growth_for_these_energies": {"favours_the_defect": "most", "chemical_potentials_from_elements_at_0_K_eV": {"Ce": -5.38, "Hg": 0.0}, "in_equilibrium_with": ["the phases into which the crystal would decompose, in its place", "elemental Hg", "solid HgS from the Materials Project", "solid Ce₃S₅ (structure by analogy)"]}, "unpaired_electrons": {"+2": 0, "+1": 1}, "capture_of_a_carrier": {"charge_before": 2, "captures": "electron", "zero_phonon_line_eV": 1.1, "relaxation_energy_eV": 0.27, "mean_phonon_energy_meV": 37, "huang_rhys_factor": 7.3, "classical_barrier_to_nonradiative_capture_eV": 0.63, "emission_peak_if_radiative_eV": 0.83, "emission_width_at_300_K_eV": 0.3}}, "structure": {"cell": {"a": 5.83}, "sites": [["Mg", "1a", 0, 0, 0], ["Hg", "3c", 0, 0.5, 0.5], ["S", "4e", 0.2422, 0.2422, 0.2422]], "relaxed_in": "r²SCAN+rVV10", "starting_structure": "a calculated one from the Alexandria database"}, "ground_state": {"method": "r²SCAN+rVV10", "program": "our DFT code", "energy_above_hull_meV_per_atom": 54, "magnetic_order": "none"}, "notes_on_the_results": {"notes": ["Aligned by the mean electrostatic potential, HSE06's valence-band top lies 0.35 eV below r²SCAN+rVV10's, and its conduction-band bottom 0.26 eV above r²SCAN+rVV10's, whose gap is 0.76 eV with the supercell's settings. These values leave out spin–orbit coupling, which narrows the ground state's gap by 0.03 eV. Unless it is said below, a deep level stays put while those edges move, so its depth changes by that edge's shift.", "The level (+1/0) isn't given: a further electron may well be held like the one before it, but this method can't show how deeply. It isn't known whether the defect can turn negative.", "At a charge of +2, it has 4 S at 2.64 Å, where Hg had 4 S at 2.55 Å. At a charge of +1, with one unpaired electron and 96% of the atoms' spin on one Ce, it has 4 S at 2.73 Å, where Hg had 4 S at 2.55 Å.", "These energies put the crystal 54 meV per atom above its competing phases of other formulas, so it is taken as level with them, which narrows the chemical potentials' range or fixes them.", "At a charge of +2 the defect can capture an electron from the conduction-band bottom, which frees 1.10 eV. The atoms then move, by 2.0 amu^½ Å in mass-weighted distance, and give 0.27 eV to phonons, so the emission peaks at 0.83 eV. Of that relaxation, 0.12 eV is the correction for the cell's size, mostly for the ions' polarisation beyond it. The motion and its forces are only those within the cell. By the forces that set off that motion, the phonons' mean energy is 37 meV, and so the Huang–Rhys factor is 7.3. That makes the band 0.24 eV wide at half its height in the cold, and 0.30 eV at 300 K. The two states' parabolas cross 0.63 eV up, which is the classical barrier to capture without light. Any error in HSE06's gap passes into these energies. Stiff modes rule the phonons' mean energy, so the Huang–Rhys factor is a lower bound. This isn't the light of a transition within Ce's own d or f shells, which wasn't calculated. In our tests in GaN, this method's emission peaks were 0.15 to 0.9 eV too low.", "Where Ce has a partly filled d or f shell, its levels are less sure, since r²SCAN misplaces such a shell. Spin–orbit coupling is left out, though it is strong in the f shell of Ce. That near the valence-band top, and at so high a charge, (+2/+1) may not lie in the gap at all, given the error of the correction for the cell's size.", "These further numbers aren't settled. By r²SCAN+rVV10's own states, at +2, +1 and 0, (+1/0) lies 1.22 eV inside the conduction band. A carrier in a wide orbital is counted from its band edge there, and moves with it from r²SCAN to HSE06. The energy of so spread an electron depends on the cell. At its one k-point, the perfect crystal's lowest empty level lies 1.41 eV above the conduction-band bottom.", "These numbers aren't settled, and are only for information. With the Fermi level at the valence-band top, the formation energy came out at 1.57 eV or less at a charge of 0. A bound isn't a run's energy, but that of the next charge with a weakly bound carrier added.", "With the Fermi level less than 0.03 eV above the valence-band top its energy is below zero, so it would form until it had pushed the Fermi level back. No growth is in equilibrium with so unstable a crystal. Its own atoms' chemical potentials are on average 0.05 eV higher than those that are used, and one element's may be many times that, which would shift the formation energies, but not the levels.", "The level (+2/+1) lies inside r²SCAN's own valence band, and would leave the gap if it moved with that edge to HSE06's. Only the nearest neighbours are listed, so longer bonds may be left out."]}, "run_times": {"this_property": ["Our DFT code, r²SCAN single point, 2 runs (8 atoms): 7 s (54 k-points) and 13 s (256 k-points) on 4 vCPUs (Intel Xeon).", "Our DFT code, r²SCAN single point with band energies, 2 runs (8 atoms, 108 k-points): 5 s (bands at 3 k-points) and 9 s (bands at 51 k-points) on 4 vCPUs.", "Our DFT code, HSE06 single point (8 atoms, 5×5×5 k-mesh): 22 s on 16 vCPUs (AMD EPYC).", "Our DFT code, r²SCAN single point with band energies (8 atoms, 5×5×5 k-mesh, bands at 4 k-points): 6 s on 4 vCPUs (AMD EPYC).", "Our DFT code, r²SCAN DFPT Γ-point phonons, permittivity and Born charges with their ground state (8 atoms, 108 k-points, 9×9×9 k-mesh for the density and further k-points of its own for the field's response): 50 s on 16 vCPUs (AMD EPYC).", "pydefect, finite-size charge corrections, 9 runs: 2 to 3 s each on 4 vCPUs, summing to 22 s.", "Its runs, timed or not, include those on the perfect crystal, and any on an element, but not those behind its hull of competing phases."]}}